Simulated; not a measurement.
{"formula": "Si", "space_group": "P6_3/mmc", "property": "point defect", "of": {"defect": "Ga on Si's site"}, "method": {"name": "HSE06 supercell at one k-point, with the atoms held where r²SCAN left them after a search in PBEsol, and corrected for its size", "program": "VASP 6.6.1, with our DFT code for the band gap and the permittivities, and pydefect 0.10.1 for the correction", "known_error": "Only two deep acceptors' levels were checked, which were 0.06 and 0.13 eV deeper than measured."}, "notes": ["Charges from +1 to −1 were calculated, in a supercell of 48 atoms whose images lie 9.9 Å apart. There, at one mean-value k-point, away from Γ, VASP relaxed six defect structures with PBEsol, and then, with r²SCAN, the best at each charge that the defect held. A relaxation stops, often at its first step in the second functional, once it is predicted to gain under 4 meV more in the first or 8 meV in the second, and that gain is counted. One that runs out of steps may have up to 50 meV left. The size correction (after Kumagai and Oba) uses a static permittivity of 11.4 to 12.3 by axis.", "Only the nearest neighbours are listed, so longer bonds may be left out.", "A shallow level's depth isn't the hybrid's own, since the model takes its mass and permittivity from the study in r²SCAN."], "caution": "Some of these results are doubtful; see the notes after them.", "values": {"host_band_gap_eV": 0.97, "stable_charges": [0, -1], "transition_levels": [{"charges": "0/-1", "above_valence_band_eV": 0.04, "below_conduction_band_eV": 0.93, "kind": "shallow acceptor"}]}, "measured": ["Measured on Si (phase not stated): defect level above the valence band 0.071 eV (for Ga, 4.2 K, acceptor, optical ionisation energy, about 1e16 dopants per cm3, infrared absorption).", "Measured on Si (phase not stated): defect level above the valence band 0.073 eV (for Ga, 4 K, acceptor).", "Measured on Si (diamond, Fd-3m): defect level above the valence band 72 meV (for Ga, acceptor, substitutional).", "Measured on Si (diamond, Fd-3m): defect level above the valence band 0.074 eV (for Ga, acceptor).", "Measured on Si (Fd-3m): defect level above the valence band 72 meV (for Ga, shallow acceptor)."], "structure": {"cell": {"a": 3.833, "c": 6.341}, "sites": [["Si", "4f", "1/3", "2/3", 0.0631]], "relaxed_in": "r²SCAN", "starting_structure": "a calculated one from the Materials Project"}, "ground_state": {"method": "r²SCAN", "program": "our DFT code", "energy_above_hull_meV_per_atom": 13, "magnetic_order": "none"}, "notes_on_the_results": {"notes": ["VASP then ran HSE06 on two of the defect's structures and on the perfect cell, with the atoms held. Those are the states that were stable in r²SCAN or might become so, and the hybrid hasn't tested any other charge. The valence-band top is the perfect cell's highest level, moved by r²SCAN's step from its k-point to the true top, and the gap of 1.0 eV is HSE06's by our DFT code.", "As the Fermi level rises through the gap, the defect's charge goes from 0 to −1. (0/−1) is shallow: no deeper state of its hole was found, and a hydrogen-like model with a calculated band mass of 0.39 free-electron masses binds it by roughly 0.039 eV. No positive state was found to be stable in the gap.", "Counting from the valence-band top, the study from r²SCAN's energies, in the same gap, has (0/−1) shallow, about 0.039 eV from the valence-band top by a hydrogen-like model.", "At a charge of −1, it has 4 Si at 2.39 Å, where Si had 4 Si at 2.36 Å.", "In HSE06 some of the charge is in a band at a charge of 0, so that state is left out.", "These further numbers aren't settled. A state at a charge of 0 isn't counted, since some of the charge is in a band. If it is counted, then by HSE06's own states, at 0 and −1, (0/−1) lies 0.04 eV inside the valence band. The energy of so spread a hole depends on the cell. At its one k-point, the perfect crystal's highest filled level lies 0.50 eV below the valence-band top, and the hole gains up to 0.14 eV by exchange with itself.", "The remaining notes are on the crystal's structure and ground state.", "Another structure of this formula, a measured one (COD 4104917) in space group Fd-3m, lies 13 meV per atom below the crystal.", "At its size, the gap in r²SCAN is typically 20 to 40% too narrow, by our tests, and can be under half the real one."]}, "run_times": {"this_property": ["Our DFT code, r²SCAN single point (4 atoms, 144 k-points): 10 s on 4 vCPUs (Intel Xeon).", "Our DFT code, HSE06 single point with band energies (4 atoms, 245 k-points, bands at 2 k-points): 12 s on 16 vCPUs (AMD EPYC).", "Our DFT code, r²SCAN single point with band energies (4 atoms, 320 k-points, bands at 4 k-points): 13 s on 4 vCPUs (Intel Xeon).", "Our DFT code, r²SCAN DFPT Γ-point phonons, permittivity and Born charges with their ground state (4 atoms, 320 k-points, 1,568-point k-mesh for the density and further k-points of its own for the field's response): 2.9 min on 4 vCPUs (Intel Xeon).", "pydefect, finite-size charge corrections, 6 runs: 2 to 3 s each on 4 vCPUs, summing to 13 s.", "Its runs, timed or not, include those on the perfect crystal, and the semilocal search for the defect's structures."]}}